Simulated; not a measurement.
{"formula": "Sn3GeS4", "space_group": "Pm", "property": "Pockels effect", "method": {"name": "r²SCAN perturbation theory for χ⁽²⁾, the Raman tensors and the Born charges, and r²SCAN+rVV10 finite displacements for the vibrations at Γ, in a clamped cell at 0 K and at low optical frequency", "program": "The DFT code, with our own scripts for combining those by Veithen, Gonze and Ghosez's formula", "known_error": "In our tests on three crystals whose gaps in r²SCAN are under 1.5 eV, CdSe's r was 0.9 times the measured one, GaAs's 1.4 times, and CuCl's had the wrong sign."}, "notes": ["r is in Voigt's notation, with x, y and z along a, b and c. Symmetry gives the entries that aren't listed, and all change sign in the inverted crystal.", "Each largest value is over all polarisations of the light and directions of the field. The field's sense, which isn't given, is the one that makes r positive, and its parts' signs follow that.", "A field E changes the refractive index n by −n³rE/2.", "The electrons' and the ions' parts are given for the six largest entries only.", "Where a cation has a lone pair, as Pb, Bi and Sn can, r²SCAN can greatly overstate the polar distortion, as it did in PbTiO₃ and Sn₂P₂S₆.", "The values leave out spin–orbit coupling."], "caution": "The crystal's structure or ground state is in some doubt; see the notes after the results.", "values": {"largest_r_pm_per_V": 2.81, "largest_n3r_pm_per_V": 123, "largest_n3r_over_the_permittivity_along_the_field_pm_per_V": 4.54, "of_the_largest_r": {"light_polarised": "at θ = 15° from z and φ = 0° from x", "field": "at θ = 16° from z and φ = 0° from x", "electrons_part_pm_per_V": 0.07, "ions_part_pm_per_V": 2.74, "clamped_permittivity_along_the_field": 27.3, "vibrations_that_give_most": [{"frequency_cm-1": 191, "part_pm_per_V": 3.26, "kinetic_energy": "81% on S and 17% on Sn"}, {"frequency_cm-1": 221, "part_pm_per_V": -1.21, "kinetic_energy": "74% on S, 14% on Sn and 12% on Ge"}, {"frequency_cm-1": 43, "part_pm_per_V": 1.1, "kinetic_energy": "73% on Sn, 16% on S and 11% on Ge"}]}, "r_pm_per_V": {"r33": -2.64, "r62": -1.81, "r13": -1.08, "r23": -0.97, "r11": 0.88, "r51": -0.69, "r21": -0.57, "r31": -0.51, "r53": -0.35, "r42": -0.24}, "electrons_parts_pm_per_V": {"r33": 0.17, "r62": -1.73, "r13": -0.16, "r23": -0.36, "r11": -0.81, "r51": -0.13}, "ions_parts_pm_per_V": {"r33": -2.81, "r62": -0.08, "r13": -0.92, "r23": -0.6, "r11": 1.68, "r51": -0.56}, "refractive_indices_for_light_polarised": {"at θ = 79° from z and φ = 180° from x": 3.341, "at θ = 11° from z and φ = 0° from x": 3.528, "along b": 3.602}}, "structure": {"cell": {"a": 4.446, "b": 3.87, "c": 11.003, "beta": 90.12}, "sites": [["Sn", "1a", 0, 0, 0], ["Sn", "1a", 0.2444, 0, 0.4868], ["Sn", "1b", 0.4963, 0.5, 0.7304], ["Ge", "1b", 0.7311, 0.5, 0.2333], ["S", "1a", 0.3857, 0, 0.2534], ["S", "1a", 0.8876, 0, 0.7606], ["S", "1b", 0.3904, 0.5, 0.9632], ["S", "1b", 0.8531, 0.5, 0.4478]], "relaxed_in": "r²SCAN+rVV10", "starting_structure": "a calculated one from the Open Quantum Materials Database"}, "ground_state": {"method": "r²SCAN+rVV10", "program": "dft", "energy_above_hull_meV_per_atom": 15, "magnetic_order": "none"}, "notes_on_the_results": {"notes": ["The electrons' response keeps r²SCAN's own gap, which is about 1.1 eV on its k-mesh, though a mesh can miss the band edges. The cell is clamped, as above its acoustic resonances, so the part that a piezoelectric strain adds is left out.", "The product n³r is largest for about the same light and field as r.", "The ratio of n³r to the clamped permittivity along the field is largest for about the same light and field as r.", "The remaining notes are on the crystal's structure and ground state.", "At its size, the gap in r²SCAN+rVV10 is typically 20 to 40% too narrow, by our tests, and can be under half the real one."]}, "run_times": {"this_property": ["r²SCAN DFPT Raman tensors and χ⁽²⁾ with their ground state (8 atoms, 60 k-points, 660-point k-mesh for the density and further k-points of its own for the field's response): 7.4 min on 16 vCPUs (AMD EPYC).", "r²SCAN+rVV10 finite-difference Γ-point phonons with their ground state (8 atoms, 120 k-points): 88 s on 16 vCPUs (AMD EPYC).", "r²SCAN DFPT permittivity and Born charges with their ground state (8 atoms, 120 k-points, further k-points of its own for the field's response): 38 s on 16 vCPUs (AMD EPYC).", "Together these used 2.5 vCPU-hours."]}}